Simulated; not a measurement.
{"step": "SiH2CH3* → SiHCH3* + H*", "face": "tetragonal MoSi₂(112)", "about": "Part of a network of reactions for the thermal atomic layer deposition of MoSi2 on itself. The slab was cut from the crystal at rev-vdW-DF2's lattice (a = 3.215, c = 7.867 Å), and is 8.3 Å thick, with its lowest 57% of atoms held and Si outermost. In rev-vdW-DF2 it had the lowest surface energy of 19 endings of 9 low-index faces that aren't polar, each in its smallest cell, at chemical potentials midway between those of the film's equilibria with its two neighbouring solids. In rev-vdW-DF2's tests of this slab with Cl, CO and an adatom, a finer k-mesh than the energies' moved an energy of adsorption by up to 0.02 eV (1.8%), a wider cell (where the site was the same) by 0.03 eV (2.3%), and more held layers by 0.09 eV (7.4%), where the percentages are of those energies' mean size. Its outer atoms shift off their symmetric places, in patterns that lie within 0.02 eV a cell of one another. The film is taken to be this form of the crystal, though it may grow in another, or be amorphous.", "method": "Plane-wave PAW DFT in our DFT code. rev-vdW-DF2 made the structures and vibrations, from starts that learned potentials proposed, and r²SCAN+rVV10, optB88-vdW and RPBE are single points on those structures. optB88-vdW is close kin to rev-vdW-DF2, so their agreement shows little, and RPBE has no dispersion, so it binds large fragments too weakly. A star marks what is adsorbed. Each fragment is alone in its cell on a clean face, where a film that grows is crowded and rough. Energies are electronic, with no zero-point energy unless they say so. The slab is Mo24Si60, with its lowest 48 atoms held, in a cell of 1.24 nm² by 25 Å, with a dipole correction. Its k-mesh is 2×2 shifted for structures and 3×3 for energies, which are extrapolated from a Gaussian smearing of 0.2 eV. Each energy had a search for lower electronic states. rev-vdW-DF2's also tested for a magnet, and the other methods have spin only where it found one. Wavenumbers are with the slab held still, so by the reduced mass the stretch of a bond to one of its atoms is too low, by up to about half where that atom is much the lighter. Reactants and products are each at their lowest found, and apart, from runs that aren't among those timed here. Atoms count as bonded within 1.22 times the sum of their covalent radii plus 0.1 Å, and hollows of different stacking aren't told apart.", "search": "The learned potential PET-MAD began 18 scans and 40 guesses with the bonds half made, and refined the lowest, which it also tried at 24 other places. Another learned potential climbed from 32 copies of the lowest tops. DFT tried 3 of the lowest paths, and a lower one may exist. Moves between sites and conformers are taken to be faster than the step. One calculator jumped between all these structures, which is the likely cause of any warning on its trajectory's energy.", "known_errors": ["Against 15 barriers of small molecules on Ru, Rh, Ir and NiAl, derived from measurements (three are those of functionals that match molecular beams, one of them RPBE), the mean absolute error was 0.41 eV (46% of the mean size) in rev-vdW-DF2, 0.50 (55%) in r²SCAN+rVV10, 0.35 (39%) in optB88-vdW and 0.16 (18%) in RPBE. On average rev-vdW-DF2 put the 7 from the gas 0.56 eV (77%) too low, the 5 splittings on the surface 0.29 eV (31%) too low and the 3 recombinations 0.28 eV (22%) too high. In rev-vdW-DF2, 29 differences between them of over 0.2 eV (0.87 on average) were 58% off, and 86% had the right sign. So rev-vdW-DF2 missed our pass mark (0.2 eV and 25%, with differences under 50% off and 85% right in sign). RPBE met it. Trends between faces are barely tested. No measured case had a halogen, a precursor or a large ligand, or was on Mo or a silicide.", "A random 162 steps were searched again on PET-MAD alone, about three times as hard and from another seed. In rev-vdW-DF2 its top was over 0.1 eV lower (about 14% of a typical barrier) in 24, and that much higher in 11. Only 10 of the lower ones were converged saddles that lead to the products, and those were at most 0.5 eV lower.", "As a test of the program alone, VASP made r²SCAN+rVV10 single points on the same structures for 1099 steps of smaller fragments without spin. Its barriers differed from our DFT code's by a mean 0.004 eV (0.6% of their mean size), and by at most 0.03."], "outcome": "The top is a saddle that was converged on DFT's forces, with a negative curvature along its mode. DFT relaxations from its two sides gave the structures before and after it. Those could stop at 0.05 eV/Å, so either may be a shelf and no true minimum.", "top_above_the_reactants_eV": {"rev-vdW-DF2": 0.26, "r²SCAN+rVV10": 0.24, "optB88-vdW": 0.38, "RPBE": 0.48, "range": "0.24 eV, 71% of their mean size (0.14 eV without RPBE)"}, "reaction_energy_eV": {"rev-vdW-DF2": -0.33, "r²SCAN+rVV10": -0.43, "optB88-vdW": -0.26, "RPBE": -0.14, "range": "0.29 eV, 100% of their mean size (0.17 eV without RPBE)", "signs": "agree"}, "rates": {"about": "By transition-state theory, at kT/h over the highest in free energy of the top and the two sides, with no tunnelling, diffusion or count of equivalent paths. Where two fragments meet, a constant is per site, and is to be multiplied by both coverages. The adsorbate's atoms vibrate harmonically on a rigid slab, with imaginary modes and those under 50 cm⁻¹ raised to that, which understates the entropy of what is loosely bound.", "°C": [200, 300, 400], "forward": {"rev-vdW-DF2_zero_point_change_to_the_top_eV": -0.02, "rev-vdW-DF2_prefactor_over_the_top_at_300_°C_per_s": "2.5e+11", "log10_rate_constant_per_s": {"rev-vdW-DF2": [8.9, 9.3, 9.6], "r²SCAN+rVV10": [9.1, 9.5, 9.7], "optB88-vdW": [7.6, 8.2, 8.7], "RPBE": [6.6, 7.4, 8.0], "range": [2.5, 2.1, 1.7], "range_without_RPBE": [1.5, 1.3, 1.0]}}, "backward": {"rev-vdW-DF2_zero_point_change_to_the_top_eV": -0.01, "rev-vdW-DF2_prefactor_over_the_top_at_300_°C_per_s": "1.7e+12", "log10_rate_constant_per_s": {"rev-vdW-DF2": [6.0, 7.0, 7.8], "r²SCAN+rVV10": [5.2, 6.4, 7.2], "optB88-vdW": [5.5, 6.7, 7.5], "RPBE": [5.7, 6.8, 7.6], "range": [0.8, 0.6, 0.6], "range_without_RPBE": [0.8, 0.6, 0.6]}}}, "in_rev-vdW-DF2": {"apart": {"SiH2CH3*": "Si to 1 Si", "SiHCH3*": "Si to 1 Mo and 1 Si", "H*": "H to 1 Si"}, "along_the_path": {"before": {"eV_against_the_top_on_the_structures_mesh": -0.01, "parting_Si5–H7_Å": 1.79, "bonded": "Si to 1 Mo and 1 Si; H to 1 Si"}, "top": {"eV_against_the_top_on_the_structures_mesh": 0.0, "parting_Si5–H7_Å": 1.82, "bonded": "Si to 1 Mo and 1 Si; H to 1 Si"}, "after": {"eV_against_the_top_on_the_structures_mesh": -0.54, "parting_Si5–H7_Å": 2.94, "bonded": "Si to 1 Mo and 1 Si; H to 1 Si"}}, "at_the_top": {"bonds_to_the_slab_Å": {"Si5–Si(s)": [2.47], "Si5–Mo(s)": [2.52], "H7–Si(s)": [1.63]}, "own_bonds_Å": {"C1–H2": 1.1, "C1–H3": 1.1, "C1–H4": 1.1, "C1–Si5": 1.89, "Si5–H6": 1.5, "Si5–H7": 1.82}, "bader_charge_e": -0.34, "bader_charges_e": {"C1": -0.72, "H2": 0.03, "H3": 0.03, "H4": 0.03, "Si5": 1.62, "H6": -0.64, "H7": -0.68}, "work_function_eV": {"clean": 4.58, "with_it": 4.28}, "d_band_centre_of_the_bonded_atoms_when_clean_eV": -0.28, "largest_move_of_a_slab_atom_Å": 0.2, "wavenumbers_cm-1": "42 116 140 166 180 289 470 654 674 682 740 863 944 1225 1394 1397 1547 2093 2935 3010 3026", "structure_Å": "C1 0.00 0.00 2.65; H2 -0.51 -0.23 3.59; H3 0.44 -0.92 2.23; H4 0.82 0.70 2.86; Si5 -1.20 0.79 1.42; H6 -2.16 1.66 2.19; H7 -2.37 -0.59 1.61; Mo(s) -0.95 0.99 -1.07; Si(s) -2.39 -0.82 -0.01"}}, "doubts": ["Some of these results are doubtful; see the notes after them."], "notes_on_the_results": {"doubts": ["On a rigid slab the saddle has no imaginary mode, so its lowest one is left out of the rates."]}, "run_times": ["a search for a fragment's poses with the learned potential PET-MAD (91 atoms): 334 s on 16 vCPUs (AMD EPYC).", "a search for a step's saddles with the learned potential PET-MAD (91 atoms): 988 s on 16 vCPUs (AMD EPYC).", "rev-vdW-DF2 search for a saddle and its ends in our DFT code, with the learned potential PET-MAD choosing the steps, 2 runs (91 atoms): 562 to 637 s each on 16 vCPUs (AMD EPYC).", "rev-vdW-DF2 relaxation of a slab in our DFT code (84 atoms): 23 s on 16 vCPUs (AMD EPYC).", "rev-vdW-DF2 single point on a slab in our DFT code, with a search for lower electronic states, 3 runs (84 to 91 atoms): 16 to 257 s each on 16 vCPUs (AMD EPYC).", "r²SCAN+rVV10 single point on a slab in our DFT code, with a search for lower electronic states, 2 runs (84 to 91 atoms): 92 to 147 s each on 16 vCPUs (AMD EPYC).", "optB88-vdW single point on a slab in our DFT code, with a search for lower electronic states, 2 runs (84 to 91 atoms): 29 to 55 s each on 16 vCPUs (AMD EPYC).", "RPBE single point on a slab in our DFT code, with a search for lower electronic states, 2 runs (84 to 91 atoms): 41 s each on 16 vCPUs (AMD EPYC).", "searches for saddles and their ends with a learned potential, and not DFT (91 atoms): 19 s on one shared H100.", "rev-vdW-DF2 force constants of an adsorbate by finite differences in our DFT code, 2 runs (91 atoms): 252 to 575 s each on 16 vCPUs (AMD EPYC)."]}